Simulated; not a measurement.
{"formula": "La3PdPt3", "space_group": "Imm2", "property": "orbital make-up of the electronic states", "method": {"name": "r²SCAN, with Löwdin's projections of the states", "program": "our DFT code", "known_error": "In our tests on 61 crystals, our DFT code and VASP agreed within 0.05 eV on a centre and 1 point on a share nine times in ten, but another choice of orbitals often changes a share by 10 to 60% of itself, and typically moves a centre by 0.1 eV, or by 0.3 for an early metal's d and 0.7 for a metal's p."}, "notes": ["Our DFT code projects the states on free atoms' orbitals, made orthogonal by Löwdin's method, and our own script averages over energy, so counts and shares are approximate.", "A shell's centre is the mean energy of the middle 80% of its filled states, over all its element's atoms, and its marks are the means around their 10% and 90% points. Its count includes its share of the bonds, so a formally empty shell has one too.", "Energies are from the Fermi level, and states are counted down to −12 eV, or −17 for La 5d. A shell may have gaps between its marks, so its centre is a mean and needn't be a level. Weight in a distant band can pull a mark far out, and the centre too.", "Densities of states are of both spins, and are converged to about 5%, except beside narrow peaks and in dips. Those at the Fermi level are averaged over about 0.1 eV, so beside a steep edge they take in its tail.", "The rest of the states lies in shells that aren't named, such as most elements' outer s, or in no orbital, as between the atoms. Most metals' empty p shells aren't projected on, so their neighbours' counts and shares take in part of that weight.", "The d shell of La is wide enough to take in part of the neighbours' states, so its weight in the filled states and at the Fermi level can be too high.", "The f shell of La is empty in the free atom, so its count is mixed in from other states, and its weight in the filled states and at the Fermi level depends much on the projection.", "These states are calculated without spin–orbit coupling, which would split Pt 5d."], "values": {"filled_shells": {"La 5d": {"electrons_per_atom": 2.0, "centre_eV": -2.78, "lower_mark_eV": -4.8, "upper_mark_eV": -0.3}, "La 4f": {"electrons_per_atom": 0.2, "centre_eV": -2.43, "lower_mark_eV": -4.2, "upper_mark_eV": -0.4}, "Pd 4d": {"electrons_per_atom": 9.3, "centre_eV": -2.97, "lower_mark_eV": -4.4, "upper_mark_eV": -1.7}, "Pt 5d": {"electrons_per_atom": 9.0, "centre_eV": -3.26, "lower_mark_eV": -4.4, "upper_mark_eV": -1.9}}, "states_at_the_fermi_level_per_eV_per_atom": 0.63, "mean_states_per_eV_per_atom_in_ranges_from_the_fermi_level": {"−1.5 to 0 eV": 0.46, "−0.3 to 0 eV": 0.56, "0 to 0.3 eV": 0.67, "0 to 1.5 eV": 0.74}, "shares_at_the_fermi_level_percent": {"La 5d": 53, "Pt 5d": 11, "La 4f": 5, "Pd 4d": 4, "the rest": 26}, "states_at_the_fermi_level_per_eV_per_atom_of_its_element": {"La 5d": 0.78, "La 4f": 0.074, "Pd 4d": 0.2, "Pt 5d": 0.17}}, "structure": {"cell": {"a": 4.021, "b": 4.259, "c": 19.925}, "sites": [["La", "2a", 0, 0, 0], ["La", "2a", 0, 0, 0.3683], ["La", "2b", 0, 0.5, 0.1804], ["Pd", "2b", 0, 0.5, 0.7521], ["Pt", "2a", 0, 0, 0.5253], ["Pt", "2a", 0, 0, 0.8429], ["Pt", "2b", 0, 0.5, 0.6194]], "relaxed_in": "r²SCAN", "starting_structure": "a calculated one from the Alexandria database"}, "ground_state": {"method": "r²SCAN", "program": "our DFT code", "energy_above_hull_meV_per_atom": 33, "magnetic_order": "none"}, "notes_on_the_results": {"notes": ["Within 1.5 eV of the Fermi level the density of states, per eV and atom and averaged over about 0.1 eV, is highest (1.40) at the upper end of that range. Within 1.5 eV of the Fermi level it is lowest (0.088) at −1.10 eV."]}, "run_times": {"this_property": ["Our DFT code, r²SCAN single point with density of states (7 atoms, 9×9×9 k-mesh, 17×17×17 k-mesh for the density of states): 52 s on 16 vCPUs (AMD EPYC)."]}}